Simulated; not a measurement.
{"property": "core-level binding energies and their shifts (XPS)", "surface": "Ir(111), with a quarter layer of O in fcc hollows (2×2)", "species": "OH (hydroxyl radical), adsorbed whole. Its O is bonded to 1 Ir of the surface.", "structure_from": "r²SCAN+rVV10 in our DFT code relaxed it, after a search with a learned potential. It's the lowest structure found in which the adsorbate stays whole, and its reactions, which may lead lower, weren't searched for. In that functional it lies at -2.81 eV from the clean slab and the free adsorbate.", "series": ["Core levels after adsorption of OHx on Ir(111), with a quarter layer of O in fcc hollows (2×2), changing the number of H", "Core levels after adsorption of the radicals CH3, NH2, OH and F on Ir(111), with a quarter layer of O in fcc hollows (2×2), changing the element", "Core levels after adsorption of OH on metals with adsorbed O, changing the metal, with its usual cover of O"], "slab": "The slab was cut from the bulk crystal, with 4 atomic layers. The lowest 2 are held at the bulk's places. Here its cell has 64 Ir, 5 O and H in all, on 1.02 nm², which makes 0.98 of the added species per nm².", "definition": "A binding energy is the energy that takes one electron out of that atom's core shell, with the other electrons relaxed and the nuclei held, as in the main line of an X-ray photoelectron spectrum (XPS). It counts from the Fermi level. For a shift from a gas, the clean face's work function is added. A shift is this line less the other, so that a positive one is a higher binding energy. Its initial-state part is the change in the depth of the shell's Kohn–Sham level without a hole, and its final-state part is the rest, which is negative where the hole is better screened. Satellites, multiplets and vibrations are left out.", "method": "Plane-wave PAW DFT in VASP 6.6.1, in r²SCAN, RPBE and PBEsol, all on that one structure, with a cutoff of 450 eV, real-space projectors, Gaussian smearing of 0.15 eV, a shifted 3×3 mesh, and the Coulomb kernel cut off across the vacuum. The PAW files are Ir, O and H. Each energy is the difference of two self-consistent total energies, with and without the hole (ΔSCF). The hole is spherical and has no spin, and the rest of the core is frozen. The runs have no spin. The electron goes to the Fermi level. Our own classical correction, for a charge and its mirror image with the calculated dipole, takes out the repulsion of the hole's periodic images. Charges are Bader's, from critic2, and count the hole's own. They're only a rough guide to a shift, since a hole makes its atom's basin swell, and the border between two atoms of one element moves easily. So a species' gain of Bader electrons overstates what the hole draws from the slab, most of all where its atom is bonded to the surface. A bond here is a distance within about 0.4 Å of the sum of two covalent radii.", "scale": "The calculation gives only differences, so each functional is made to match one measured line of each element, which no shift depends on: O 1s at 539.9 eV in H2O gas (as given by Ozaki et al., 2016); Ir 4f7/2 at 60.8 eV from the Fermi level in iridium (as given by the X-Ray Data Booklet).", "known_errors": "Our lab check was on faces of metals, clean and with atoms or small molecules. r²SCAN missed 19 measured shifts of the substrate's own top atoms by 0.07 eV on average, or 20% of their mean size (RPBE by 0.06 eV and PBEsol by 0.06 eV), and by 0.1 at most, and had the right sign in 15 of the 15 of 0.2 eV or more. It missed 34 binding energies by 0.20 eV on average, or 0.05% (RPBE by 0.26 eV and PBEsol by 0.27 eV), and by 0.7 at most. In a change of those from one species or surface to another it missed by 0.29 eV, or 23% of the changes' mean size. That met our own marks. On the molecules by which we chose the PAW files, r²SCAN's shifts differed on average from those of all-electron PySCF, whose whole core relaxes, by 0.03 eV for O (2%; 8 molecules; 0.05 eV in the final-state part alone). No all-electron calculation has tested the frozen core of Ir. In tests on Al, Cu or Ru, a line moved by 0.02 eV on average and 0.07 at most with the holes twice as far apart, at the same coverage (6 holes, in PBEsol); by 0.01 eV on average and 0.02 at most with a finer k-mesh (6 holes, in PBEsol); by 0.04 eV on average and 0.14 at most with a cutoff of 600 eV and exact projectors (6 holes, in r²SCAN). At the top of a tall species the holes' distance moved one by 0.11 eV. No thicker slab of a metal was tested. No shift of a surface species from a free molecule was checked against measurements, and such a one also has the error of the face's vacuum level. The lines are for this coverage, and include the field of the species in the other cells. In three PBEsol tests outside metals, a quarter of the coverage moved a line by 0.14 to 0.37 eV, or 14 to 27% of the species' change to the vacuum level. A line also depends on its structure: bonds 0.02 Å shorter moved one molecule's Hf 4f by 0.22 eV.", "substrate": {"about": "Its own lines are of a hole in a supercell of 64 atoms of the bulk crystal, at the slab's calculated lattice. The scales' crystals have lattices of their own, so even a pure metal's line can differ a little from the one that sets its scale.", "binding_energy_eV": {"Ir 4f7/2": {"r²SCAN": 60.81, "RPBE": 60.81, "PBEsol": 60.81}}, "clean_face's_work_function_eV": {"r²SCAN": 5.71, "RPBE": 5.47, "PBEsol": 5.73}, "work_function_with_the_species_in_r²SCAN_eV": 5.78}, "lines": [{"line": "O 1s", "atom": "O1", "which_is": "O in OH, bonded to H, and to Ir of the surface", "atoms_like_it_with_itself": 1, "bond_lengths_ang": {"H": [0.97], "surface Ir": [1.95]}, "height_over_the_clean_face's_outermost_heavy_atom_ang": 0.8, "binding_energy_eV": {"r²SCAN": 529.43, "RPBE": 529.58, "PBEsol": 529.66}, "shifts": [{"from": "free H2O's O bonded to 2 H", "eV": {"r²SCAN": -4.76, "RPBE": -4.85, "PBEsol": -4.51}, "initial-state_part_in_r²SCAN_eV": 0.72, "final-state_part_in_r²SCAN_eV": -5.48}], "in_r²SCAN": {"bader_charge_without_and_with_the_hole_e": [-1.0, -0.73], "species'_gain_of_bader_electrons_with_the_hole": 0.55, "correction_for_the_hole's_images_already_included_eV": -0.02}}, {"line": "Ir 4f7/2", "atom": "Ir2", "which_is": "surface Ir bonded to 9 Ir, and to O of the species", "atoms_like_it_with_itself": 1, "bond_lengths_ang": {"Ir": "2.70 to 2.74", "species O": [1.95]}, "height_over_the_clean_face's_outermost_heavy_atom_ang": -1.2, "binding_energy_eV": {"r²SCAN": 60.78, "RPBE": 60.79, "PBEsol": 60.81}, "shifts": [{"from": "the substrate's own line", "eV": {"r²SCAN": -0.02, "RPBE": -0.01, "PBEsol": 0.0}, "initial-state_part_in_r²SCAN_eV": -0.05, "final-state_part_in_r²SCAN_eV": 0.03}], "in_r²SCAN": {"bader_charge_without_and_with_the_hole_e": [0.29, 0.1], "correction_for_the_hole's_images_already_included_eV": 0.0}}], "agreement_of_the_functionals": {"shifts_whose_sign_they_agree_on": 1, "shifts_whose_sign_they_disagree_on": 0, "other_shifts_within_0.1_eV_of_zero_in_one_or_more": 1, "their_mean_span": "0.18 eV, or 8% of the shifts' mean size"}, "clean_face's_top_atoms'_binding_energies_in_r²SCAN_eV": ["O bonded to 3 Ir, 0.0 Å deep: 530.22", "Ir bonded to O and 9 Ir, 1.2 Å deep: 60.71", "Ir bonded to 9 Ir, 1.3 Å deep: 60.08", "Ir bonded to 12 Ir, 3.4 Å deep: 60.88"], "structure": {"about": "In Å, with z along the outward normal. The atoms with lines are numbered, and the rest of the species and the slab's nearest atoms follow.", "cell_ang": [[10.844, 0.0, 0.0], [-5.422, 9.391, 0.0], [0.0, 0.0, 19.0]], "atoms": ["O1 0.00 0.00 0.00", "Ir2 0.02 -0.04 -1.95", "H 0.00 -0.90 0.35", "O 0.01 -3.16 -0.75", "Ir 1.35 0.73 -4.17", "Ir -1.32 0.73 -4.18", "Ir 0.01 -1.60 -4.19", "Ir -1.42 -2.37 -1.97", "Ir 1.44 -2.37 -1.97", "Ir -1.29 2.36 -1.96", "Ir 2.75 -0.12 -1.96", "Ir 1.31 2.36 -1.96", "Ir -2.72 -0.12 -1.96", "O -2.70 1.52 -0.78", "O 2.72 1.52 -0.77"]}, "run_times": ["the ground state of a slab in VASP, in PBEsol and then RPBE and then r²SCAN (70 atoms): 1,579 s on 16 vCPUs (AMD EPYC).", "a core hole of a slab in VASP, in PBEsol and then RPBE and then r²SCAN, 2 runs (70 atoms): 2,163 to 2,896 s each on 16 vCPUs (AMD EPYC)."]}